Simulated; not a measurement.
{"formula": "Cu5Mn2(PO4)4(OH)2", "space_group": "P-1", "property": "orbital make-up of the electronic states", "method": {"name": "r²SCAN+U (U = 3 eV on Cu and 1.7 eV on Mn), with Löwdin's projections of the states", "program": "our DFT code", "known_error": "In our tests on eleven compounds of Cr to Ni, VASP's U, which acts on other orbitals than our DFT code's, gave the d states 1 to 9 points more of the valence edge, in one made the lowest empty state another band's, and moved the d states' centre up by up to 0.4 eV and the anion's p down by up to 0.6 in the five where those were compared, while another choice of orbitals often changes a share by 10 to 60% of itself."}, "notes": ["Our DFT code projects the states on free atoms' orbitals, made orthogonal by Löwdin's method, and our own script averages over energy, so counts and shares are approximate.", "A shell's centre is the mean energy of the middle 80% of its filled states, over all its element's atoms, and its marks are the means around their 10% and 90% points. Its count includes its share of the bonds, so a formally empty shell has one too.", "What a shell has below the lowest energy that is counted, as in the 2s bands of N, O and F, is left out, so its count can be short.", "Energies are from the valence-band top, and states are counted down to −12 eV. A shell may have gaps between its marks, so its centre is a mean and needn't be a level. Weight in a distant band can pull a mark far out, and the centre too.", "The U lowers the filled states of the shell that it acts on and raises the empty ones, so these figures depend on its size.", "The shares of the highest filled and the lowest empty state are means over any states that are degenerate with them. Those within 0.3 eV can differ, since a flatter band nearby can outweigh that state.", "The rest of the states lies in shells that aren't named, such as most elements' outer s, or in no orbital, as between the atoms. Most metals' empty p shells aren't projected on, so their neighbours' counts and shares take in part of that weight.", "The remaining notes are on the crystal's structure and ground state.", "In our tests on ten oxides and oxychlorides of divalent Cu, the gap in r²SCAN with a U missed measured ones by 0.4 eV on average, and was from 1.0 too narrow to 0.4 too wide.", "r²SCAN+U can choose the wrong magnetic order, or give one to a crystal that really has none.", "Where Cu is beyond divalent, the gap and the moments can be false: r²SCAN with a U gave both to LaCuO₃, whose films are paramagnetic metals (Wang et al., arXiv:2504.07369, 2025)."], "caution": "The crystal's structure or ground state is in some doubt; see the notes after the results.", "structure": {"cell": {"a": 5.363, "b": 7.556, "c": 8.841, "alpha": 108.41, "beta": 95.78, "gamma": 101.39}, "sites": [["Cu", "1a", 0, 0, 0], ["Cu", "2i", 0.2421, 0.4738, 0.39], ["Cu", "2i", 0.2711, 0.1035, 0.5005], ["Mn", "2i", 0.4516, 0.7118, 0.0211], ["H", "2i", 0.3438, 0.4369, 0.6621], ["P", "2i", 0.0019, 0.7135, 0.1997], ["P", "2i", 0.3396, 0.842, 0.7337], ["O", "2i", 0.0049, 0.1303, 0.6389], ["O", "2i", 0.0971, 0.6902, 0.632], ["O", "2i", 0.1146, 0.8073, 0.0799], ["O", "2i", 0.1792, 0.5859, 0.2232], ["O", "2i", 0.2785, 0.4045, 0.873], ["O", "2i", 0.2742, 0.0004, 0.875], ["O", "2i", 0.3929, 0.3791, 0.558], ["O", "2i", 0.4681, 0.251, 0.1972], ["O", "2i", 0.4686, 0.9511, 0.6299]], "relaxed_in": "r²SCAN+U (U = 3 eV on Cu and 1.7 eV on Mn)", "starting_structure": "a measured one from the Crystallography Open Database"}, "values": {"filled_shells": {"Cu 3d": {"electrons_per_atom": 9.2, "centre_eV": -3.69, "lower_mark_eV": -6.1, "upper_mark_eV": -1.8}, "Mn 3d": {"electrons_per_atom": 5.2, "centre_eV": -1.94, "lower_mark_eV": -4.6, "upper_mark_eV": -0.2}, "H 1s": {"electrons_per_atom": 0.3, "centre_eV": -6.91, "lower_mark_eV": -7.7, "upper_mark_eV": -3.6}, "P 3p": {"electrons_per_atom": 1.0, "centre_eV": -5.91, "lower_mark_eV": -7.4, "upper_mark_eV": -2.8}, "O 2p": {"electrons_per_atom": 5.1, "centre_eV": -3.81, "lower_mark_eV": -7.4, "upper_mark_eV": -1.1}}, "shares_within_0.3_eV_of_the_valence_band_top_percent": {"Mn 3d": 48, "O 2p": 45, "Cu 3d": 3, "P 3p": 1, "the rest": 4}, "shares_within_0.3_eV_of_the_conduction_band_bottom_percent": {"Cu 3d": 71, "O 2p": 22, "P 3p": 1, "the rest": 6}, "shares_of_the_highest_filled_state_percent": {"Mn 3d": 49, "O 2p": 44, "Cu 3d": 3, "the rest": 4}, "shares_of_the_lowest_empty_state_percent": {"Cu 3d": 72, "O 2p": 20, "P 3p": 1, "the rest": 6}}, "ground_state": {"method": "r²SCAN+U", "program": "our DFT code", "energy_above_hull_meV_per_atom": 1, "magnetic_order": "antiferromagnetic"}, "notes_on_the_results": {"notes": ["The remaining notes are on the crystal's structure and ground state.", "In its magnetic order, a distortion shifts atoms by up to 0.01 Å, which is averaged out in the structure that is given.", "The electrons with a U may settle in several states, and this is the lowest that a search found in this cell."]}, "run_times": {"this_property": ["Our DFT code, r²SCAN+U single point with density of states (62 atoms, 36 k-points, 336-point k-mesh for the density of states, spin-polarised): 18 min on 16 vCPUs (AMD EPYC)."]}}